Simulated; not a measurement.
{"formula": "LaMgNi8B2", "space_group": "P6/mmm", "property": "orbital make-up of the electronic states", "method": {"name": "r²SCAN, with Löwdin's projections of the states", "program": "our DFT code", "known_error": "In our tests on 61 crystals, our DFT code and VASP agreed within 0.05 eV on a centre and 1 point on a share nine times in ten, but another choice of orbitals often changes a share by 10 to 60% of itself, and typically moves a centre by 0.1 eV, or by 0.3 for an early metal's d and 0.7 for a metal's p."}, "notes": ["Our DFT code projects the states on free atoms' orbitals, made orthogonal by Löwdin's method, and our own script averages over energy, so counts and shares are approximate.", "A shell's centre is the mean energy of the middle 80% of its filled states, over all its element's atoms, and its marks are the means around their 10% and 90% points. Its count includes its share of the bonds, so a formally empty shell has one too.", "Energies are from the Fermi level, and states are counted down to −12 eV, or −17 for La 5d and B 2p. A shell may have gaps between its marks, so its centre is a mean and needn't be a level. Weight in a distant band can pull a mark far out, and the centre too.", "Densities of states are of both spins, and are converged to about 5%, except beside narrow peaks and in dips. Those at the Fermi level are averaged over about 0.1 eV, so beside a steep edge they take in its tail.", "The rest of the states lies in shells that aren't named, such as most elements' outer s, or in no orbital, as between the atoms. Most metals' empty p shells aren't projected on, so their neighbours' counts and shares take in part of that weight.", "The d shell of La is wide enough to take in part of the neighbours' states, so its weight in the filled states and at the Fermi level can be too high.", "The f shell of La is empty in the free atom, so its count is mixed in from other states, and its weight in the filled states and at the Fermi level depends much on the projection."], "values": {"filled_shells": {"La 5d": {"electrons_per_atom": 2.6, "centre_eV": -2.71, "lower_mark_eV": -4.8, "upper_mark_eV": -0.8}, "La 4f": {"electrons_per_atom": 0.3, "centre_eV": -1.66, "lower_mark_eV": -3.1, "upper_mark_eV": -0.4}, "Ni 3d": {"electrons_per_atom": 8.8, "centre_eV": -1.98, "lower_mark_eV": -3.8, "upper_mark_eV": -0.6}, "B 2p": {"electrons_per_atom": 2.8, "centre_eV": -4.68, "lower_mark_eV": -6.8, "upper_mark_eV": -1.7}}, "states_at_the_fermi_level_per_eV_per_atom": 0.27, "mean_states_per_eV_per_atom_in_ranges_from_the_fermi_level": {"−1.5 to 0 eV": 1.63, "−0.3 to 0 eV": 0.51, "0 to 0.3 eV": 0.3, "0 to 1.5 eV": 0.4}, "shares_at_the_fermi_level_percent": {"Ni 3d": 68, "B 2p": 7, "La 5d": 5, "La 4f": 1, "the rest": 19}, "states_at_the_fermi_level_per_eV_per_atom_of_its_element": {"La 5d": 0.15, "La 4f": 0.033, "Ni 3d": 0.28, "B 2p": 0.11}}, "structure": {"cell": {"a": 4.951, "c": 6.821}, "sites": [["La", "1a", 0, 0, 0], ["Mg", "1b", 0, 0, 0.5], ["Ni", "2c", "1/3", "2/3", 0], ["Ni", "6i", 0.5, 0, 0.3003], ["B", "2d", "1/3", "2/3", 0.5]], "relaxed_in": "r²SCAN", "starting_structure": "a calculated one, made by putting other elements into a structure from the Materials Project or the Crystallography Open Database and relaxing it with the learned potential PET-OMat"}, "ground_state": {"method": "r²SCAN", "program": "our DFT code", "energy_above_hull_meV_per_atom": 0, "magnetic_order": "none"}, "notes_on_the_results": {"notes": ["Within 1.5 eV of the Fermi level the density of states, per eV and atom and averaged over about 0.1 eV, is highest (2.67) at −1.25 eV. Within 1.5 eV of the Fermi level it is lowest (0.20) at +1.10 eV."]}, "run_times": {"this_property": ["Our DFT code, r²SCAN single point with density of states (12 atoms, 320 k-points, 2,250-point k-mesh for the density of states): 20 s on 16 vCPUs (AMD EPYC)."]}}